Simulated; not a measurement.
{"formula": "PtTl2", "space_group": "I4/mcm", "property": "relaxed structure and formation energy", "method": {"name": "r²SCAN", "program": "our DFT code", "known_error": "On alloys and other crystals with few anions or none in our tests, it missed measured formation enthalpies by 0.05 eV per atom and volumes by 1.5% on average. Its competing phases and elements may have used one too. Put on one zero, their energies agreed within 0.13 meV per atom in nine of ten, but about one magnetic run in fifty ended in another state."}, "notes": ["A learned potential took the relaxation's first steps, and DFT finished it. No distortion of lower symmetry was looked for, except any that an order of spins or orbitals brings, so the crystal may be unstable against one.", "The values with spin–orbit coupling rest on a further run, with no atom moved. All the others leave it out. In our tests on six compounds, our DFT code and VASP differed by 0.01 eV per atom on average in the coupling's effect on the formation energy.", "The hull is built from a list of measured and predicted phases of these elements, in the same method. Most of those were relaxed by a learned potential and then loosely by DFT, which in a few left the potential's cell as it was.", "In our tests the cohesive energies of 22 transition metals missed by 0.4 eV per atom on average, and a compound carries its elements' errors in proportion.", "Without spin–orbit coupling, which lowers free atoms of Tl, Pb, Bi and Po, the cohesive energy is too high.", "The states at the Fermi level are averaged over about 0.1 eV.", "The formation energy is relative to fcc Pt and hcp Tl.", "A real form can lie above another if it is made at high pressure or temperature. DFT can also misrank two forms, as r²SCAN puts rutile above anatase, and hcp Co above bcc."], "structure": {"cell": {"a": 6.928, "c": 5.648}, "sites": [["Pt", "4a", 0, 0, 0.25], ["Tl", "8h", 0.1606, 0.6606, 0]], "relaxed_in": "r²SCAN", "before_relaxation": {"source": "a measured one from the Crystallography Open Database", "space_group": "I4/mcm", "cell": {"a": 6.822, "c": 5.565}, "sites": [["Pt", "4a", 0, 0, 0.25], ["Tl", "8h", 0.1608, 0.6608, 0]]}}, "values": {"formation_energy_eV_per_atom": -0.105, "energy_above_hull_meV_per_atom": 25, "cohesive_energy_eV_per_atom": 3.39, "band_gap_eV": 0.0, "states_at_fermi_level_per_eV_per_atom": 0.36, "unenhanced_sommerfeld_coefficient_mJ_per_K2_per_mol_of_atoms": 0.86, "density_g_per_cm3": 14.8, "volume_Å3_per_atom": 22.59, "magnetic_order": "none", "formation_energy_with_spin_orbit_eV_per_atom": -0.073, "band_gap_with_spin_orbit_eV": 0.0, "states_at_fermi_level_with_spin_orbit_per_eV_per_atom": 0.37, "dimensions_of_bonding": 3, "is_polar": false, "nearest_neighbours_Å": {"Pt–Pt": 2.82, "Pt–Tl": 2.96}, "neighbours": {"Pt": "2 Pt at 2.82 Å and 8 Tl at 2.96 Å", "Tl": "4 Pt at 2.96 Å and 11 Tl at 3.15 to 3.68 Å"}, "lowest_mixture_of_other_formulas": [{"formula": "Pt3Tl7", "space_group": "Im-3m", "share_of_atoms": 0.833, "formation_energy_eV_per_atom": -0.118, "structure_is_by_analogy": true}, {"formula": "PtTl", "space_group": "P6_3/mmc", "share_of_atoms": 0.167, "formation_energy_eV_per_atom": -0.188, "structure_is_from": "OQMD"}], "energy_above_that_mixture_meV_per_atom": 25}, "measured": ["Measured at an unlisted temperature: a = 6.822 Å and c = 5.565 Å (Havinga et al., Journal of the Less-Common Metals 27, 169, 1972; COD 1524516). The relaxed volume is 4.7% larger. In the measured cell, the relaxed fractional coordinates put every atom within 0.01 Å of its measured place.", "Measured: band gap 0 eV (C16, a metal, no gap).", "Measured: volume 21.58 Å³/atom (diffraction)."], "notes_on_the_results": {"notes": ["Another structure of this formula, one built by analogy with a form of PtIn₂, in space group Fm-3m, lies 21 meV per atom below the crystal. That structure has a formation energy of −0.125 eV per atom and 24.5 Å³ per atom, and is listed with 3 atoms in its primitive cell. On its own mesh of k-points, that structure's gap is zero in r²SCAN.", "The relaxed crystal is itself among the listed phases, one from the Materials Project, and the Materials Project or the COD lists a sample in its space group.", "No lower state came from starting with parallel or opposed spins."]}, "run_times": {"relaxation_and_ground_state": ["Our DFT code, r²SCAN single point, 10 runs: from 5 s (6 atoms, 256 k-points, light settings) to 17 s (6 atoms, 256 k-points, spin-polarised, light settings) on 4 vCPUs, summing to 1.9 min.", "Our DFT code, r²SCAN single point (12 atoms, 128 k-points, spin-polarised, light settings): 8 s on 16 vCPUs (AMD EPYC).", "Our DFT code, r²SCAN relaxation (6 atoms, 7×7×7 k-mesh, 5 steps): 9 s on 4 vCPUs (Intel Xeon).", "Our DFT code, r²SCAN relaxation (6 atoms, 9×9×9 k-mesh, 4 steps): 11 s on 16 vCPUs (AMD EPYC).", "Our DFT code, r²SCAN single point with band energies (6 atoms, 7×7×7 k-mesh, bands at 150 k-points): 18 s on 4 vCPUs (AMD EPYC).", "Our DFT code, r²SCAN single point with density of states (6 atoms, 5×5×5 k-mesh, 10×10×10 k-mesh for the density of states): 8 s on 4 vCPUs (Intel Xeon).", "Our DFT code, r²SCAN+SOC single point with density of states (6 atoms, 5×5×5 k-mesh, 10×10×10 k-mesh for the density of states): 9 s on 16 vCPUs (AMD EPYC).", "Together these used 17 vCPU-minutes."]}}